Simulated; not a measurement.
{"formula": "Zr4RhSi", "space_group": "P4/mcc", "property": "electric field gradients and quadrupole couplings", "method": {"name": "r²SCAN", "program": "dft", "known_error": "In our tests on 74 crystals, 83 quadrupole couplings of various elements lay typically 10% from the measured ones, and within 25% four times in five, though small ones can be far off."}, "notes": ["The gradients are for atoms at rest. Vzz is the tensor's principal value of largest size. A coupling is the size of eQVzz/h, for the isotope's tabulated quadrupole moment Q (Stone, IAEA, INDC(NDS)-0833, 2021)."], "caution": "Some of these results are doubtful; see the notes after them.", "values": {"sites": {"Zr": {"Vzz_1e21_V_per_m2": -5.17, "asymmetry": 0.84, "Vzz_axis": "at right angles to c", "isotope": "91Zr", "quadrupole_coupling_size_MHz": 22.0, "highest_NQR_line_MHz": 5.97}, "Rh": {"Vzz_1e21_V_per_m2": -9.37, "asymmetry": 0.0}, "Si": {"Vzz_1e21_V_per_m2": 4.85, "asymmetry": 0.0}}}, "structure": {"cell": {"a": 6.597, "c": 5.414}, "sites": [["Zr", "8m", 0.1606, 0.3387, 0], ["Rh", "2a", 0, 0, 0.25], ["Si", "2c", 0.5, 0.5, 0.25]], "relaxed_in": "r²SCAN", "starting_structure": "a calculated one, made by putting other elements into a structure from the Materials Project or the Crystallography Open Database and relaxing it with the learned potential PET-OMat"}, "ground_state": {"method": "r²SCAN", "program": "dft", "energy_above_hull_meV_per_atom": 43, "magnetic_order": "none"}, "notes_on_the_results": {"notes": ["At Rh and Si, a coarser mesh of k-points may change the gradient by up to a quarter, or by 0.04 × 10²¹ V/m² where it is small.", "Where the asymmetry is near 1, Vzz's sign and axis say little.", "The remaining notes are on the crystal's structure and ground state.", "Another structure of this formula, one from Alexandria in space group I422, lies 16 meV per atom below the crystal."]}, "run_times": {"this_property": ["r²SCAN single point with electric field gradients (12 atoms, 784 k-points): 13 s on 16 vCPUs (Intel Xeon).", "r²SCAN single point with electric field gradients (12 atoms, 384 k-points): 48 s on 4 vCPUs (Intel Xeon).", "Together these used 6.7 vCPU-minutes."]}}